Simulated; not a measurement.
{"formula": "NbSeS", "space_group": "P-3m1", "property": "relaxed structure and formation energy", "method": {"name": "r²SCAN+rVV10", "program": "dft", "known_error": "On layered crystals in our tests, it missed measured formation enthalpies by 0.08 eV per atom and volumes by 1.9% on average. Its competing phases and elements may have used any of our builds. Put on one zero, their energies agreed within 0.13 meV per atom in nine of ten, but about one magnetic run in fifty ended in another state."}, "notes": ["A learned potential took the relaxation's first steps, and DFT finished it. No distortion of lower symmetry was looked for, except any that an order of spins or orbitals brings, so the crystal may be unstable against one.", "The hull is built from a list of measured and predicted phases of these elements, in the same method. Most of those were relaxed by a learned potential and then loosely by DFT, which in a few left the potential's cell as it was.", "In our tests the cohesive energies of 22 transition metals missed by 0.4 eV per atom on average, and a compound carries its elements' errors in proportion.", "The states at the Fermi level are averaged over about 0.1 eV.", "The formation energy is relative to bcc Nb, trigonal Se and orthorhombic S₈.", "Our list of phases has no other structure of this formula, so none was compared.", "The relaxed crystal is itself among the listed phases, one from the Materials Project.", "r²SCAN+rVV10 can give a metal moments that are too large, or that the real one lacks, and can choose the wrong order."], "caution": "Some of these results are doubtful; see the notes after them.", "values": {"formation_energy_eV_per_atom": -1.116, "energy_above_hull_meV_per_atom": 11, "cohesive_energy_eV_per_atom": 5.3, "band_gap_eV": 0.0, "states_at_fermi_level_per_eV_per_atom": 0.39, "unenhanced_sommerfeld_coefficient_mJ_per_K2_per_mol_of_atoms": 0.91, "density_g_per_cm3": 5.38, "volume_Å3_per_atom": 20.98, "magnetic_order": "ferromagnetic", "kind_of_order_is_decided_in_this_method": false, "net_moment_μB_per_formula_unit": 0.83, "dimensions_of_bonding": 2, "is_polar": false, "nearest_neighbours_Å": {"Nb–S": 2.48, "Nb–Se": 2.61}, "neighbours": {"Nb": "3 S at 2.48 Å, 3 Se at 2.61 Å and 6 Nb at 3.41 Å [NbS₃Se₃ trigonal prism]", "Se": "3 Nb at 2.61 Å", "S": "3 Nb at 2.48 Å"}, "lowest_mixture_of_other_formulas": [{"formula": "Nb3S5", "space_group": "P1", "share_of_atoms": 0.533, "formation_energy_eV_per_atom": -1.335, "structure_is_from": "the Materials Project"}, {"formula": "NbSe3", "space_group": "P2_1/m", "share_of_atoms": 0.267, "formation_energy_eV_per_atom": -0.801, "structure_is_from": "the Materials Project"}, {"formula": "NbSe2", "space_group": "P6_3/mmc", "share_of_atoms": 0.2, "formation_energy_eV_per_atom": -1.009, "structure_is_from": "the Materials Project"}], "energy_above_that_mixture_meV_per_atom": 11}, "structure": {"cell": {"a": 3.409, "c": 12.511}, "sites": [["Nb", "2c", 0, 0, 0.2354], ["Se", "2d", "1/3", "2/3", 0.3727], ["S", "2d", "1/3", "2/3", 0.1153]], "relaxed_in": "r²SCAN+rVV10", "before_relaxation": {"source": "a calculated one from the Materials Project", "space_group": "P-3m1", "cell": {"a": 3.436, "c": 12.949}, "sites": [["Nb", "2c", 0, 0, 0.2381], ["Se", "2d", "1/3", "2/3", 0.3709], ["S", "2d", "1/3", "2/3", 0.1216]]}}, "notes_on_the_results": {"notes": ["Through its 3 Se and 3 S, Nb shares edges with 6 Nb.", "The strongest bonds, judged by their lengths, form layers, and the shortest contact between those is S–S at 3.49 Å.", "The magnetic order is undecided, since the lowest states are too close to rank with confidence."]}, "run_times": {"relaxation_and_ground_state": ["The learned potential PET-MAD, first guess at the structure, which DFT may not use (6 atoms): 13 s on 4 vCPUs (AMD EPYC).", "r²SCAN+rVV10 single point, 11 runs: from 5 s (6 atoms, 450 k-points, light settings) to 80 s (24 atoms, 144 k-points, spin-polarised, light settings) on 4 vCPUs, summing to 5.7 min.", "r²SCAN+rVV10 single point, 2 runs (12 atoms, 288 k-points, spin-polarised, light settings): 15 to 18 s each on 16 vCPUs.", "r²SCAN+rVV10 relaxation, 3 runs (6 atoms, spin-polarised): from 27 s (900 k-points, 4 steps) to 40 s (1,024 k-points, 5 steps) on 4 vCPUs (Intel Xeon), summing to 1.7 min.", "r²SCAN+rVV10 relaxation, 2 runs (spin-polarised): 4 s (12 atoms, 512 k-points, 5 steps) and 5 s (24 atoms, 40 k-points, 6 steps) on one H100 GPU.", "r²SCAN+rVV10 relaxation (24 atoms, 256 k-points, spin-polarised, 2 steps): 35 s on 16 vCPUs (AMD EPYC 9R45).", "r²SCAN+rVV10 single point with band energies, 3 runs (6 atoms, 1,024 k-points, spin-polarised): from 18 s (bands at 42 k-points) to 33 s (bands at 182 k-points) on 4 vCPUs, summing to 71 s.", "Together these used 53 vCPU-minutes and 9 s of an H100."]}}